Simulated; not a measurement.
{"formula": "Rb4YNp3O12", "space_group": "I4/mmm", "property": "magnetic ordering temperature, exchange couplings and magnons", "method": {"name": "r²SCAN+U (U = 1 eV on Np) fit to collinear orders' energies, with a classical Monte Carlo", "program": "The DFT code and UppASD 6.0.2", "known_error": "Our tests had too few crystals with such spins to give its error."}, "notes": ["These values belong to the calculated collinear order, which may well not be the real one, and another order would have others.", "The couplings are from the energies of collinear orders, with the relaxed crystal held. 20 runs were made, in cells of up to 80 atoms. The k-meshes have 9 to 20 points.", "The Curie–Weiss temperature is much rougher than an ordering temperature, and can have the wrong sign where couplings compete.", "With a U the couplings and magnons may still be too strong. Classical spins order too low, which can hide that in the temperature.", "An element's sites are numbered as they come in the structure.", "The remaining notes are on the crystal's structure and ground state.", "The ground state's moments on neptunium are the spins alone, without the orbital moments that spin–orbit coupling brings. The real moments on neptunium, and their order, may be quite different, or they may vanish.", "With spin–orbit coupling a gap in r²SCAN+U is usually too narrow, so it needn't be nearer the real one than the gap without.", "r²SCAN+U can choose the wrong magnetic order, or give one to a crystal that really has none.", "With a U, an order of the f orbitals can distort a crystal far more than it really does."], "caution": "The crystal's structure or ground state is in some doubt; see the notes after the results.", "structure": {"cell": {"a": 8.62, "c": 8.595}, "sites": [["Rb", "8f", 0.25, 0.25, 0.25], ["Y", "2a", 0, 0, 0], ["Np", "2b", 0, 0, 0.5], ["Np", "4c", 0, 0.5, 0], ["O", "4d", 0, 0.5, 0.25], ["O", "4e", 0, 0, 0.2692], ["O", "8i", 0.2651, 0, 0], ["O", "8j", 0.239, 0.5, 0]], "relaxed_in": "r²SCAN+U (U = 1 eV on Np)", "starting_structure": "a calculated one from the Alexandria database"}, "values": {"neel_temperature_K": null}, "ground_state": {"method": "r²SCAN+U", "program": "dft", "energy_above_hull_meV_per_atom": 15, "magnetic_order": "antiferromagnetic", "kind_of_order_is_decided_in_this_method": false}, "notes_on_the_results": {"notes": ["Because of the f moments of Np, none of the figures below is given as a value.", "They are fitted to E = −Σ J e·e over pairs of unit vectors, so a positive J favours parallel spins. There are 14 couplings, out to 8.6 Å, which take in those of longer bonds. Of the couplings, 4 are too small to tell from none, and taken as none. The fit misses the energies by 0.01 meV per spin, where those energies span 7.0 meV per spin. The spins are Np1 2.0 and Np2 1.0 μB, by the orders' net moments. Spin–orbit coupling is left out, and the functional describes the f moments of Np badly, so what follows may be far from the truth.", "The chief couplings in meV, each with the first atom's number of such neighbours and how their spins lie: Np2–Np2 −4.04 (2 at 4.30 Å, opposed), −0.06 (4 at 6.10 Å, half opposed), −0.01 (4 at 7.46 Å, opposed), −0.32 (2 at 8.62 Å, opposed), −0.16 (2 at 8.62 Å, opposed); Np1–Np2 +0.46 (4 at 4.31 Å, half opposed), +0.09 (8 at 6.09 Å, half opposed); Np1–Np1 −0.47 (2 at 8.60 Å, parallel), +0.09 (4 at 8.62 Å, opposed).", "All of one atom's couplings add up to: Np1 −1.30, Np2 +9.07 meV. In such a sum each counts as positive where it favours this order. In the model, parallel spins lie 5.2 meV per spin above this order, with the structure held.", "Cooled in UppASD, the model ends in a spiral or canted state, 0.46 meV per spin below this order. That gain is 14.1% of the cooled state's energy. In that state the Np1–Np2 pairs at 4.31 Å that are opposed in this order have a mean cosine of +0.09, and the Np1–Np1 pairs at 8.60 Å that are parallel in this order have a mean cosine of −1.00.", "In a classical Monte Carlo (UppASD) the cooled state orders at 15 K, against 35 K in mean field. That state isn't the collinear order that was calculated. The Curie–Weiss temperature is −6.9 K for these classical spins.", "With the same couplings, quantum spins that all had one S would have mean-field and Curie–Weiss temperatures (S + 1)/S times as large as these classical ones. But the model's moments differ in size, and if the real spins do too, no such factor holds.", "The remaining notes are on the crystal's structure and ground state.", "The crystal's relaxation began in space group Im-3m with 20 atoms in the primitive cell, and didn't keep that symmetry.", "The magnetic order is undecided, since the lowest states are too close to rank with confidence.", "The ground state's band edges weren't searched for again with spin–orbit coupling, so its gap with that may be too wide."]}, "run_times": {"this_property": ["r²SCAN+U single point, 20 runs (spin-polarised): from 72 s (40 atoms, 20 k-points) to 15 min (80 atoms, 12 k-points) on 16 vCPUs, summing to 92 min.", "UppASD, classical Heisenberg Monte Carlo temperature scan with the model's ground state (6 spins and 58 couplings per cell, supercells of some thousands of spins): 48 s on 16 vCPUs (AMD EPYC).", "Together these used 25 vCPU-hours."]}}